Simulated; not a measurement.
{"conductor": "Nb (bcc)", "space_group": "Im-3m (229)", "shape": "a free-standing (100) film", "atoms_in_the_bare_cut's_repeat": "Nb11", "nominal_thickness_nm_at_r²SCAN's_lattice": 1.83, "series": ["The (100) films of Nb (bcc)", "Conductors' bare films of about 1.8 nm in thickness"], "about": "The ballistic conductance counts the channels that are open along the current, with the atoms at rest. It's the most that this perfect periodic structure could pass, with ideal contacts, and isn't a resistivity: a real line conducts far less once it's longer than a mean free path, and roughness can scatter its surface's states most.", "method": "Plane-wave PAW DFT in VASP, in r²SCAN, PBEsol, RPBE and PBEsol+SOC, at 450 eV, with the datasets Nb_pv, about 15 Å of vacuum and no dipole correction. The structure is r²SCAN's, and in PBEsol and RPBE it's scaled evenly to that method's own bulk volume, without being relaxed again. PBEsol+SOC adds spin–orbit coupling to PBEsol's converged potential, without further self-consistency. The self-consistent run, which gives the work function, has a Gaussian smearing of 0.06 eV, and k-points that span 60 Å or more. In its fixed potential we took the bands and their slopes at 929 k-points in r²SCAN, on a mesh that is 3 times as fine near the Fermi level. Our own script then continued each level linearly across its cell of that mesh, found the chemical potential at 300 K, and averaged the number of open channels over the electrons' energies. The bulk's values are calculated likewise, along the same direction. The nominal thickness is that of a layer that holds the conductor's atoms at the bulk's mean volume for an atom. The excess energy is at 0 K, over as much of the bulk crystal as its atoms make. 1 fΩ m² is 10⁻¹⁵ Ω m², and one quantum is 77.5 µS.", "structure_found_by": "It's a flat cut through the crystal. It keeps r²SCAN's bulk lattice along its plane, in the shortest repeat. PBEsol relaxed all its atoms, both as cut and from a shaken start with no symmetry. The shaken one ended no lower, to within 5 meV, so r²SCAN then relaxed the other. Longer repeats and other packings weren't searched, so it needn't be the lowest form, and a real film might reconstruct or break up. r²SCAN's relaxation has 0.1 eV of smearing, and k-points that span 40 Å or more. With those it also tried a start with parallel moments and one with mixed signs. No moment of 0.1 μB stayed that lowers the cell by 3 meV, so the final runs start with no spin.", "tests": "Our sums gave free electrons' exact conductance within 1% in one, two and three dimensions, but they can miscount at a node or a small gap, usually upwards, unless the mesh there is very fine. Several metals' bulk conductances are within about 1% of those that a second code, our DFT code, gave by another method, and CoSi's and CuAl2's within 3%. A finer mesh moved most tested bulks' by at most about 1%. In seven films, of Cu, Ru, Mo, NiAl, MoP, CoSi and NbAs, a cutoff of 600 eV, 5 Å more vacuum, denser k-points or a finer mesh for the bands moved r²SCAN's conductance by at most 1.1%, its excess energy by 0.4% and its work function by 0.03 eV (0.7%). ", "lab_check": "The conductance hasn't been checked against measurements. The work functions missed our check, on 24 clean faces of ten elements, in films of 1.5 nm or more, against Derry, Kern and Worth's recommended values (as arXiv:1902.07811 quotes them). On average r²SCAN's were 0.28 eV (5.9%) off, PBEsol's 0.20 eV (4.2%) and RPBE's 0.41 eV (8.7%), mostly too low, where our mark was 5%. Their changes between faces were 38 to 43% off, against a mark of 35%, though about 89% had the right sign.", "results": {"r²SCAN": {"ballistic_conductance_along": {"[001]": {"in_quanta_of_2e2_over_h_per_nm_of_width": 28.4, "per_area_of_the_cross_section_per_fOhm_m2": 1.2, "the_bulk's_per_fOhm_m2": 1.91, "over_the_bulk's": 0.63, "quanta_with_the_chemical_potential_shifted_by_eV": {"-0.2": 35.4, "-0.1": 32.3, "+0.1": 25.4, "+0.2": 22.0}, "conductivity_over_the_bulk's_if_all_states_had_one_lifetime": 0.511}, "[011]": {"in_quanta_of_2e2_over_h_per_nm_of_width": 26.3, "per_area_of_the_cross_section_per_fOhm_m2": 1.12, "the_bulk's_per_fOhm_m2": 1.85, "over_the_bulk's": 0.605, "quanta_with_the_chemical_potential_shifted_by_eV": {"-0.2": 33.4, "-0.1": 30.5, "+0.1": 23.5, "+0.2": 20.6}, "conductivity_over_the_bulk's_if_all_states_had_one_lifetime": 0.511}}, "density_of_states_at_the_chemical_potential_per_eV_and_atom_of_the_conductor": 1.11, "the_bulk's_density_of_states": 1.43, "work_function_eV": 3.5, "excess_energy_eV_per_atom": 0.299, "excess_energy_per_nominal_surface_J_m2": 2.39}, "PBEsol": {"lengths_scaled_by": 0.9894, "ballistic_conductance_along": {"[001]": {"in_quanta_of_2e2_over_h_per_nm_of_width": 28.2, "per_area_of_the_cross_section_per_fOhm_m2": 1.21, "the_bulk's_per_fOhm_m2": 1.98, "over_the_bulk's": 0.612, "quanta_with_the_chemical_potential_shifted_by_eV": {"-0.2": 36.9, "-0.1": 33.4, "+0.1": 25.2, "+0.2": 22.7}, "conductivity_over_the_bulk's_if_all_states_had_one_lifetime": 0.48}, "[011]": {"in_quanta_of_2e2_over_h_per_nm_of_width": 25.9, "per_area_of_the_cross_section_per_fOhm_m2": 1.11, "the_bulk's_per_fOhm_m2": 1.91, "over_the_bulk's": 0.58, "quanta_with_the_chemical_potential_shifted_by_eV": {"-0.2": 34.7, "-0.1": 31.5, "+0.1": 23.0, "+0.2": 21.2}, "conductivity_over_the_bulk's_if_all_states_had_one_lifetime": 0.48}}, "density_of_states_at_the_chemical_potential_per_eV_and_atom_of_the_conductor": 1.11, "the_bulk's_density_of_states": 1.44, "work_function_eV": 3.64, "excess_energy_eV_per_atom": 0.314, "excess_energy_per_nominal_surface_J_m2": 2.57}, "RPBE": {"lengths_scaled_by": 1.0061, "ballistic_conductance_along": {"[001]": {"in_quanta_of_2e2_over_h_per_nm_of_width": 28.1, "per_area_of_the_cross_section_per_fOhm_m2": 1.18, "the_bulk's_per_fOhm_m2": 1.89, "over_the_bulk's": 0.625, "quanta_with_the_chemical_potential_shifted_by_eV": {"-0.2": 35.6, "-0.1": 32.3, "+0.1": 24.9, "+0.2": 21.7}, "conductivity_over_the_bulk's_if_all_states_had_one_lifetime": 0.499}, "[011]": {"in_quanta_of_2e2_over_h_per_nm_of_width": 26.0, "per_area_of_the_cross_section_per_fOhm_m2": 1.1, "the_bulk's_per_fOhm_m2": 1.83, "over_the_bulk's": 0.597, "quanta_with_the_chemical_potential_shifted_by_eV": {"-0.2": 33.6, "-0.1": 30.6, "+0.1": 23.1, "+0.2": 20.4}, "conductivity_over_the_bulk's_if_all_states_had_one_lifetime": 0.499}}, "density_of_states_at_the_chemical_potential_per_eV_and_atom_of_the_conductor": 1.21, "the_bulk's_density_of_states": 1.55, "work_function_eV": 3.38, "excess_energy_eV_per_atom": 0.267, "excess_energy_per_nominal_surface_J_m2": 2.11}, "PBEsol+SOC": {"lengths_scaled_by": 0.9894, "ballistic_conductance_along": {"[001]": {"in_quanta_of_2e2_over_h_per_nm_of_width": 28.0, "per_area_of_the_cross_section_per_fOhm_m2": 1.2, "the_bulk's_per_fOhm_m2": 1.97, "over_the_bulk's": 0.608, "quanta_with_the_chemical_potential_shifted_by_eV": {"-0.2": 36.5, "-0.1": 33.2, "+0.1": 24.8, "+0.2": 22.5}, "conductivity_over_the_bulk's_if_all_states_had_one_lifetime": 0.473}, "[011]": {"in_quanta_of_2e2_over_h_per_nm_of_width": 25.7, "per_area_of_the_cross_section_per_fOhm_m2": 1.1, "the_bulk's_per_fOhm_m2": 1.91, "over_the_bulk's": 0.577, "quanta_with_the_chemical_potential_shifted_by_eV": {"-0.2": 34.3, "-0.1": 31.2, "+0.1": 22.8, "+0.2": 20.9}, "conductivity_over_the_bulk's_if_all_states_had_one_lifetime": 0.473}}, "density_of_states_at_the_chemical_potential_per_eV_and_atom_of_the_conductor": 1.12, "the_bulk's_density_of_states": 1.45}}, "agreement_on_the_conductance_per_area": {"[001]": {"range_across_methods_as_percent_of_their_mean": 2, "it_is": "below the bulk's in every method"}, "[011]": {"range_across_methods_as_percent_of_their_mean": 2, "it_is": "below the bulk's in every method"}}, "inside_the_film": {"about": "In r²SCAN. The shares of the conductance along [001] weigh each state by its projections on the atoms' spheres, which favour d orbitals.", "layers": 11, "spacings_of_the_top_layers_in_the_bulk_and_here_A": [[1.66, 1.442], [1.66, 1.655], [1.66, 1.716]], "percent_of_the_conductance_by_layer_from_the_top": [["Nb", 7.5], ["Nb", 6.3], ["Nb", 8.6], ["Nb", 10.5], ["Nb", 11.2], ["Nb", 11.7], ["Nb", 11.2], ["Nb", 10.5], ["Nb", 8.6], ["Nb", 6.3], ["Nb", 7.5]]}, "structure_in_r²SCAN": {"repeat_A": [[3.3199, 0.0, 0.0], [0.0, 3.3199, 0.0]], "currents'_directions": {"[001]": [1.0, 0.0, 0.0], "[011]": [0.707, -0.707, 0.0]}, "atoms_A": [["Nb", 0.0, 0.0, 7.697], ["Nb", 1.66, 1.66, 9.139], ["Nb", 0.0, 0.0, 10.795], ["Nb", 1.66, 1.66, 12.511], ["Nb", 0.0, 0.0, 14.12], ["Nb", 1.66, 1.66, 15.8], ["Nb", 0.0, 0.0, 17.48], ["Nb", 1.66, 1.66, 19.089], ["Nb", 0.0, 0.0, 20.805], ["Nb", 1.66, 1.66, 22.461], ["Nb", 0.0, 0.0, 23.903]]}, "run_times": ["r²SCAN relaxation of a bulk crystal, in VASP, 2 runs (1 atoms): 17 to 34 s each on 16 vCPUs (AMD EPYC).", "r²SCAN bands of a bulk crystal, in VASP (1 atoms): 292 s on 16 vCPUs (Intel Xeon).", "PBEsol relaxation of a bulk crystal, in VASP, 2 runs (1 atoms): 4 to 11 s each on 16 vCPUs (AMD EPYC).", "PBEsol bands of a bulk crystal, in VASP (1 atoms): 96 s on 16 vCPUs (AMD EPYC).", "RPBE relaxation of a bulk crystal, in VASP, 2 runs (1 atoms): 6 to 15 s each on 16 vCPUs (AMD EPYC, Intel Xeon).", "RPBE bands of a bulk crystal, in VASP (1 atoms): 129 s on 16 vCPUs (AMD EPYC).", "PBEsol bands with spin–orbit coupling of a bulk crystal, in VASP (1 atoms): 426 s on 16 vCPUs (AMD EPYC).", "PBEsol relaxation of a film, in VASP, 2 runs (11 atoms): 662 to 1,295 s each on 16 vCPUs (AMD EPYC).", "r²SCAN relaxation of a film, in VASP (11 atoms): 1,848 s on 16 vCPUs (AMD EPYC).", "r²SCAN single point of a film, in VASP, 2 runs (11 atoms): 1,534 to 3,354 s each on 16 vCPUs (AMD EPYC, Intel Xeon).", "r²SCAN bands of a film, in VASP (11 atoms): 9,231 s on 16 vCPUs (AMD EPYC).", "r²SCAN single point of a bulk crystal, in VASP (1 atoms): 32 s on 16 vCPUs (AMD EPYC).", "PBEsol bands of a film, in VASP (11 atoms): 3,593 s on 16 vCPUs (AMD EPYC).", "PBEsol single point of a bulk crystal, in VASP (1 atoms): 16 s on 16 vCPUs (AMD EPYC).", "RPBE bands of a film, in VASP (11 atoms): 3,297 s on 16 vCPUs (Intel Xeon).", "RPBE single point of a bulk crystal, in VASP (1 atoms): 17 s on 16 vCPUs (AMD EPYC).", "PBEsol bands with spin–orbit coupling of a film, in VASP (11 atoms): 16,538 s on 16 vCPUs (AMD EPYC)."]}